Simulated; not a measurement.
{"formula": "Sr2PdAlO6", "space_group": "R-3m", "property": "electric field gradients and quadrupole couplings", "method": {"name": "r²SCAN", "program": "dft", "known_error": "In our tests on 74 crystals, none a known magnet or with a U, 83 quadrupole couplings lay typically 10% from the measured ones, but small ones can be far off, and in four salts with nearly degenerate d orbitals Fe's Mössbauer splittings were mostly 1.6 to 3 times too large."}, "notes": ["The gradients are for atoms at rest. Vzz is the tensor's principal value of largest size. A coupling is the size of eQVzz/h, for the isotope's tabulated quadrupole moment Q (Stone, IAEA, INDC(NDS)-0833, 2021). A site's number counts its element's sites in the structure's order.", "The gradients are those of the magnetic state, whose order, uneven filling of the orbitals or slight distortion can give a site a gradient or an asymmetry that the structure's symmetry forbids. Where it makes a site's atoms differ, the largest is given. An NQR line leaves out the hyperfine field of that order, which would split it.", "The remaining notes are on the crystal's structure and ground state.", "Without a U, r²SCAN can turn an insulating oxide or halide with moments into a metal.", "r²SCAN can give a metal moments that are too large, or that the real one lacks, and can choose the wrong order."], "caution": "The crystal's structure or ground state is in some doubt; see the notes after the results.", "values": {"sites": {"Sr1": {"Vzz_1e21_V_per_m2": 4.52, "asymmetry": 0.0, "isotope": "87Sr", "quadrupole_coupling_size_MHz": 33.3, "highest_NQR_line_MHz": 5.55}, "Sr2": {"Vzz_1e21_V_per_m2": 0.32, "asymmetry": 0.0, "isotope": "87Sr", "quadrupole_coupling_size_MHz": 2.35, "highest_NQR_line_MHz": 0.391}, "Pd": {"Vzz_1e21_V_per_m2": null}, "Al1": {"Vzz_1e21_V_per_m2": 0.31, "asymmetry": 0.0, "Vzz_axis": "along c", "isotope": "27Al", "quadrupole_coupling_size_MHz": 1.1, "highest_NQR_line_MHz": 0.33}, "Al2": {"Vzz_1e21_V_per_m2": -0.36, "asymmetry": 0.0, "Vzz_axis": "along c", "isotope": "27Al", "quadrupole_coupling_size_MHz": 1.28, "highest_NQR_line_MHz": 0.384}, "O1": {"Vzz_1e21_V_per_m2": 14.0, "asymmetry": 0.22, "isotope": "17O", "quadrupole_coupling_size_MHz": 8.69, "highest_NQR_line_MHz": 2.58}, "O2": {"Vzz_1e21_V_per_m2": 9.04, "asymmetry": 0.09, "isotope": "17O", "quadrupole_coupling_size_MHz": 5.6, "highest_NQR_line_MHz": 1.68}}}, "structure": {"cell": {"a": 5.512, "c": 27.669}, "sites": [["Sr", "6c", 0, 0, 0.1262], ["Sr", "6c", 0, 0, 0.2847], ["Pd", "6c", 0, 0, 0.4097], ["Al", "3a", 0, 0, 0], ["Al", "3b", 0, 0, 0.5], ["O", "18h", 0.1555, 0.8445, 0.457], ["O", "18h", 0.1599, 0.8401, 0.0387]], "relaxed_in": "r²SCAN", "starting_structure": "a calculated one from the Alexandria database"}, "ground_state": {"method": "r²SCAN", "program": "dft", "energy_above_hull_meV_per_atom": 73, "magnetic_order": "ferromagnetic", "kind_of_order_is_decided_in_this_method": false}, "notes_on_the_results": {"notes": ["In 10²¹ V/m², Vzz comes out as +0.91 (asymmetry 0.00) at Pd. That isn't given as a value, since it's what is left of large parts that cancel, on which our codes have disagreed.", "By Löwdin's projections, Al1's p orbital along the axis of Vzz holds 0.45 electrons, and the two across it 0.45 each on average; Al2's p orbital along the axis of Vzz holds 0.48 electrons, and the two across it 0.46 each on average. These counts move charge from anions to cations, so they compare only between sites with like neighbours, and to about 0.03 electron. In our tests an imbalance of under 0.2 electron followed the gradient poorly.", "At Sr1, Sr2, O1 and O2, a coarser mesh of k-points may change the gradient by up to a quarter, or by 0.04 × 10²¹ V/m² where it is small.", "The remaining notes are on the crystal's structure and ground state.", "The magnetic order is undecided, since the lowest states are too close to rank with confidence.", "The Pd ions lie on a symmetry axis and, by a rough count from the net moment, may have their d level partly filled. Uniform strains that split it led to no clearly lower state, but no run started from a Jahn–Teller distortion that alternates from ion to ion. So r²SCAN could have missed a gap that needs such a distortion, or an order of the orbitals or charges."]}, "run_times": {"this_property": ["r²SCAN single point with electric field gradients, 2 runs (20 atoms, spin-polarised): 29 s (392 k-points) and 41 s (864 k-points) on 16 vCPUs.", "r²SCAN single point (20 atoms, 392 k-points, spin-polarised): 31 s on 16 vCPUs (Intel Xeon).", "Together these used 27 vCPU-minutes."]}}